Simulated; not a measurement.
{"formula": "Ag3AsS3", "space_group": "R3c", "property": "vacancy", "of": {"defect": "Ag vacancy", "charge": 0}, "method": {"name": "r²SCAN supercell, relaxed in a fixed cell", "program": "dft", "known_error": "In 25 pure metals the vacancy's energy was 0.3 eV from the measured one on average and up to 1.1 eV off, and five vacancies other than O's in compounds with a gap were 0.2 to 1.1 eV too low; no alloy or metallic compound was checked, and of magnetic compounds only two oxides, whose O vacancies were 0.3 and 0.9 eV too high."}, "notes": ["It is in a supercell of 70 atoms that repeats every 10.7 Å.", "In the compound the chemical potential of Ag is at most its element's, and wherever it is lower, the vacancy costs less by as much.", "This functional tends to spread holes that may really be localised, with a distortion and a deep level, and no starting structure was made to localise a single one.", "Only the neutral defect was calculated, though in a crystal with a gap a charged one may cost less.", "The remaining notes are on the crystal's structure and ground state.", "r²SCAN puts Cu's and Ag's filled d levels too high, so such a compound's gap is typically 0.6 to 1.1 eV too narrow, and can close."], "caution": "Some of these results are doubtful; see the notes after them.", "values": {"formation_energy_with_its_atom_put_in_its_element_eV": 0.29, "the_same_with_no_atom_moved_eV": 0.52, "element_as": "fcc Ag (space group Fm-3m)", "change_of_net_moment_muB": null}, "structure": {"cell": {"a": 10.733, "c": 9.138}, "sites": [["Ag", "18b", -0.0374, 0.3757, 0], ["As", "6a", 0, 0, 0.3829], ["S", "18b", 0.1159, 0.2155, 0.5026]], "relaxed_in": "r²SCAN", "starting_structure": "a calculated one from the Materials Project"}, "ground_state": {"method": "r²SCAN", "program": "dft", "energy_above_hull_meV_per_atom": 0, "magnetic_order": "none"}, "notes_on_the_results": {"notes": ["Relaxing moves the nearest atoms: 3 S by between 0.35 Å inwards and 0.26 Å outwards. The distances that shorten by 0.4 Å or more, to under 3.6 Å, are 1 Ag–Ag from 3.86 to 2.92 Å, 1 Ag–S from 3.51 to 2.54 Å and 1 Ag–S from 3.54 to 3.06 Å. One further Ag atom moves by 1.4 Å.", "It has no moment in this cell, where both spins share an odd number of electrons equally, though a lone vacancy would have at least one unpaired. The crystal's gap in r²SCAN is 1.34 eV, and the vacancy leaves 1.0 holes in the valence band or near it. Electrons or holes crowd the band of so small a cell, and an estimate of that, 0.26 eV, has been taken off the energy. Even so, the vacancy's energy can lie 0.5 eV from a lone one's.", "A learned potential (PET-OMat) gave DFT its first guess. It also pushed the atoms around this vacancy to look for other minima, and the lowest that it reached in that way led DFT to the form that counts. Such a search can miss a still lower one. Also relaxed: the same site from its first guess, 0.03 eV higher (its largest move is Ag's 0.71 Å and its shortest new contact is Ag–S at 2.88 Å).", "The remaining notes are on the crystal's structure and ground state.", "The crystal's relaxation moved far from the starting structure."]}, "run_times": {"this_property": ["The learned potential PET-OMat, relaxations of a supercell with a vacancy (69 atoms, 1 defect position): 42 s on 16 vCPUs (AMD EPYC).", "r²SCAN relaxation in a fixed cell, 4 runs (4 k-points): from 31 s (69 atoms, 6 steps) to 1.9 min (70 atoms, 8 steps) on 16 vCPUs (Intel Xeon), summing to 5.0 min.", "r²SCAN single point, 9 runs (69 atoms): from 24 s (4 k-points) to 1.7 min (16 k-points) on 16 vCPUs (Intel Xeon), summing to 8.9 min.", "r²SCAN single point, 2 runs (14 atoms): 8 s (20 k-points) and 16 s (80 k-points) on 4 vCPUs (Intel Xeon).", "Together these used 3.9 vCPU-hours.", "Its runs, timed or not, include those on the perfect crystal, but not any shared ones behind its element's energy."]}}